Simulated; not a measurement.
{"formula": "Be2GeSiP4", "space_group": "I-4", "property": "point defect", "of": {"defect": "Ge on Si's site"}, "method": {"name": "HSE06 supercell at one k-point, with the atoms held where r²SCAN left them after a search in PBEsol, and corrected for its size", "program": "VASP 6.6.1, with our DFT code for the band gap and the permittivities, and pydefect 0.10.1 for the correction", "known_error": "This sort of defect wasn't checked systematically, but donors' levels deeper than 0.1 eV were 0.3 eV from measured ones on average, and anion vacancies' 0.5 eV."}, "notes": ["Charges from +2 to −2 were calculated, in a supercell of 48 atoms whose images lie 9.6 Å apart. There, at one mean-value k-point, away from Γ, VASP relaxed 14 defect structures with PBEsol, and then, with r²SCAN, the best at each charge that the defect held. A relaxation stops, often at its first step in the second functional, once it is predicted to gain under 4 meV more in the first or 8 meV in the second, and that gain is counted. One that runs out of steps may have up to 50 meV left. The size correction (after Kumagai and Oba) uses a static permittivity of 10.2 to 10.6 by axis.", "VASP then ran HSE06 on one of the defect's structures and on the perfect cell, with the atoms held. Those are the states that were stable in r²SCAN or might become so, and the hybrid hasn't tested any other charge. The valence-band top is the perfect cell's highest level, moved by r²SCAN's step from its k-point to the true top, and the gap of 1.6 eV is HSE06's by our DFT code.", "An electron that might trap itself beside it wasn't sought. Only the nearest neighbours are listed, so longer bonds may be left out."], "structure": {"cell": {"a": 5.152, "c": 10.293}, "sites": [["Be", "2a", 0, 0, 0], ["Be", "2c", 0, 0.5, 0.25], ["Ge", "2b", 0, 0, 0.5], ["Si", "2d", 0, 0.5, 0.75], ["P", "8g", 0.2306, 0.2437, 0.1274]], "relaxed_in": "r²SCAN", "starting_structure": "a calculated one from the Open Quantum Materials Database"}, "values": {"host_band_gap_eV": 1.58, "stable_charges": [0], "transition_levels": []}, "ground_state": {"method": "r²SCAN", "program": "our DFT code", "energy_above_hull_meV_per_atom": 0, "magnetic_order": "none"}, "notes_on_the_results": {"notes": ["The defect is neutral at every Fermi level, with no level found in the gap. No positive state was found to be stable in the gap. No negative state was found to be stable in the gap.", "Counting from the valence-band top, the study from r²SCAN's energies, in the same gap, has no level in the gap.", "At a charge of 0, it has 4 P at 2.32 Å, where Si had 4 P at 2.26 Å.", "The remaining notes are on the crystal's structure and ground state.", "At its size, the gap in r²SCAN is typically 20 to 40% too narrow, by our tests, and can be under half the real one."]}, "run_times": {"this_property": ["Our DFT code, r²SCAN single point (8 atoms, 75 k-points): 7 s on 4 vCPUs (AMD EPYC).", "Our DFT code, HSE06 single point with band energies (8 atoms, 128 k-points, bands at 2 k-points): 36 s on 16 vCPUs (AMD EPYC).", "Our DFT code, r²SCAN single point with band energies (8 atoms, 128 k-points, bands at 4 k-points): 7 s on 4 vCPUs (AMD EPYC).", "Our DFT code, r²SCAN DFPT Γ-point phonons, permittivity and Born charges with their ground state (8 atoms, 128 k-points, 432-point k-mesh for the density and further k-points of its own for the field's response): 24 s on 16 vCPUs (AMD EPYC).", "pydefect, finite-size charge corrections, 11 runs: 2 to 3 s each on 4 vCPUs (AMD EPYC), summing to 26 s.", "Its runs, timed or not, include those on the perfect crystal, and the semilocal search for the defect's structures."]}}